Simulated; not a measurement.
{"formula": "AgMnCr4Se8", "space_group": "F-43m", "property": "lattice thermal conductivity", "of": {"temperature_K": 300}, "method": {"name": "the phonons' Boltzmann equation with three-phonon, four-phonon and isotope scattering but none by electrons or spins, and wave-like tunnelling between branches, on forces from r²SCAN", "program": "The DFT code, phono3py 4.13 and FourPhonon 1.3, with our own scripts for the force constants", "known_error": "In our test on six metals, against the lattice's part in published calculations that have the electrons' scattering, three came within 15% and three were about 2 to 4 times too high, and four carbides and nitrides that we checked for their high values were 4 to 9 times too high."}, "notes": ["The crystal is taken as perfectly ordered, and any mixing of its elements on one kind of site, as in a solid solution, would usually lower the conductivity, and greatly if their masses differ widely.", "The conductivity is a mean over directions, for the perfect lattice as it is at 0 K, whether or not that survives to this temperature.", "The force constants were fitted to the forces in 56 randomly displaced supercells, without the long-range forces of Born charges, which need a gap.", "The forces are those of the ferromagnetic state that was calculated, at 0 K. Heat that the spins carry is left out, and so is their scattering of phonons. That scattering would lower the lattice's part, above all where the spins are disordered.", "In r²SCAN the crystal has no gap, or one of under 0.1 eV. Heat that electrons carry, which is most of a good metal's, is left out, and so is their scattering of phonons. In our test, InAs, InSb and black phosphorus, whose calculated gaps are under 0.1 eV, came within 13% of their measured conductivities. Cu, TiC and θ-TaN came within 15% of the lattice's part in published calculations that have that scattering, but W was 4 times as high. Al was about 2 to 3.5 times as high as published even without it. TiN, HfN, TaC and NbC, which were checked for their high values, were 4 to 9 times as high as published lattice parts.", "The strongest bonds set the cubic forces' share, which says little of a loosely held atom.", "The carriers' medians are weighted by the heat that each mode carries, and that of the free path needn't be the product of the other two. These medians follow whichever modes still carry the heat, so more scattering can raise them.", "Branches are counted from the lowest at each wavevector.", "The phonons' mesh has 729 wavevectors, and a listed mode's share of the heat is that of all its equivalent wavevectors together. The modes nearest Γ also stand for the longer waves that the mesh misses, so their shares, and those of the lowest frequencies, depend on the mesh.", "Tunnelling between branches is in the conductivity, and is left out of the shares of the heat and of the medians.", "An element's sites are numbered in the order in which the structure lists them.", "The heat capacity and the diffusivity too are the vibrations' alone.", "The supercells' electrons are smeared by 0.2 eV, which weakens any anomaly that comes from the Fermi surface.", "Wavevectors q are in the reciprocal axes of the conventional cell.", "The remaining notes are on the crystal's structure and ground state.", "Without a U, r²SCAN can turn an insulating sulfide or selenide with moments into a metal, as r²SCAN did GaV₄S₈ in our tests, though most such metals had no gap in HSE06 either.", "r²SCAN can give a metal moments that are too large, or that the real one lacks, and can choose the wrong order."], "caution": "Some of these results are doubtful; see the notes after them.", "values": {"conductivity_W_per_m_K": 5.5, "isotopically_pure_conductivity_W_per_m_K": 5.6, "conductivity_in_100_nm_grains_W_per_m_K": 2.7, "frequency_below_which_heat_is_carried_in_100_nm_grains_cm-1": {"50%": 47, "90%": 122}, "percent_of_heat_by_the_lowest_three_branches_in_100_nm_grains": 72, "lattice_thermal_diffusivity_mm2_per_s": 3.1, "isochoric_heat_capacity_MJ_per_m3_K": 1.8, "heat_carriers": {"median_free_path_nm": 120, "median_speed_km_per_s": 1.9, "median_lifetime_ps": 42, "percent_of_heat_capacity_that_carries_half_the_heat": 0.64}, "frequency_below_which_heat_is_carried_cm-1": {"50%": 33, "90%": 94}, "percent_of_heat_by_frequency_cm-1": {"0 to 20": 17, "20 to 40": 40, "40 to 60": 23, "60 to 80": 7, "80 to 100": 3, "100 to 120": 4, "120 to 140": 3, "over 140": 3}, "percent_of_heat_by_branch": {"1": 26, "2": 32, "3": 28, "4": 2, "5": 1, "6": 1, "7 to 42": 12}, "modes_that_carry_the_most_heat": [{"branch": 3, "at": "q = (1/9, 1/9, 1/9)", "equivalent_wavevectors": 8, "frequency_cm-1": 26, "speed_km_per_s": 4.3, "lifetime_ps": 87, "percent_of_heat": 8.2}, {"branch": 3, "at": "q = (1/3, 1/9, 1/9)", "equivalent_wavevectors": 24, "frequency_cm-1": 48, "speed_km_per_s": 3.9, "lifetime_ps": 31, "percent_of_heat": 4.9}, {"branch": 2, "at": "q = (1/9, 1/9, 1/9)", "equivalent_wavevectors": 8, "frequency_cm-1": 12, "speed_km_per_s": 1.9, "lifetime_ps": 240, "percent_of_heat": 4.2}, {"branch": 1, "at": "q = (1/9, 1/9, 1/9)", "equivalent_wavevectors": 8, "frequency_cm-1": 12, "speed_km_per_s": 1.9, "lifetime_ps": 240, "percent_of_heat": 4.2}, {"branch": 2, "at": "q = (1/3, 1/9, 1/9)", "equivalent_wavevectors": 24, "frequency_cm-1": 24, "speed_km_per_s": 1.9, "lifetime_ps": 96, "percent_of_heat": 3.8}, {"branch": 3, "at": "q = (2/9, 2/9, 0)", "equivalent_wavevectors": 12, "frequency_cm-1": 42, "speed_km_per_s": 4.0, "lifetime_ps": 42, "percent_of_heat": 3.8}, {"branch": 2, "at": "q = (2/9, 2/9, 0)", "equivalent_wavevectors": 12, "frequency_cm-1": 21, "speed_km_per_s": 2.1, "lifetime_ps": 140, "percent_of_heat": 3.7}, {"branch": 1, "at": "q = (1/3, 1/9, 1/9)", "equivalent_wavevectors": 24, "frequency_cm-1": 23, "speed_km_per_s": 2.1, "lifetime_ps": 77, "percent_of_heat": 3.6}], "heat_capacity_weighted_anharmonic_linewidth_percent_of_frequency": 0.9, "cubic_forces_at_classical_thermal_displacements_percent_of_harmonic": 19, "four_phonon_percent_of_heat_carrying_phonons_scattering": 7, "tunnelling_percent_of_conductivity": 3}, "structure": {"cell": {"a": 10.662}, "sites": [["Ag", "4a", 0, 0, 0], ["Mn", "4c", 0.25, 0.25, 0.25], ["Cr", "16e", 0.6265, 0.6265, 0.6265], ["Se", "16e", 0.3853, 0.3853, 0.3853], ["Se", "16e", 0.8617, 0.8617, 0.8617]], "relaxed_in": "r²SCAN", "starting_structure": "a calculated one, made by putting other elements into a structure from the Materials Project or the Crystallography Open Database and relaxing it with the learned potential PET-OMat"}, "ground_state": {"method": "r²SCAN", "program": "dft", "energy_above_hull_meV_per_atom": 0, "magnetic_order": "ferromagnetic"}, "notes_on_the_results": {"notes": ["Its phonons live so long that scattering by electrons, which is left out, may well dominate. So the conductivity may be several times too high, and fall too fast with temperature.", "The conductivity would be 8% higher without four-phonon scattering, and unchanged in the relaxation-time approximation.", "Our own correction for the longest sound waves, which phono3py's mesh samples poorly, gives 14% of the conductivity.", "The grains' walls are taken to scatter every phonon. The conductivity in grains includes 0.15 W/(m K) of tunnelling, which was calculated again with the walls' scattering added to the modes' widths.", "By the fitted force constants, the lowest optical mode at Γ is 78 cm⁻¹, with 61% of its kinetic energy on Ag and 32% on Se (20% on Se2 and 12% on Se1); and the lowest mode of the waves that double the cell, at L, is 41 cm⁻¹, moving the atoms mostly across the wavevector, with 63% of its kinetic energy on Se (34% on Se2 and 28% on Se1), 20% on Cr and 14% on Ag. A mode can be low because its atoms are heavy, so these shares needn't show which atom is held most loosely.", "A separate calculation of its harmonic spectrum, by frozen waves, found no imaginary mode at its own wavevectors.", "The remaining notes are on the crystal's structure and ground state.", "The Mn ions lie on a symmetry axis and, by a rough count from the net moment, may have their d level partly filled, and no run started from a Jahn–Teller distortion that alternates from ion to ion. So r²SCAN could have missed a gap that needs such a distortion, or an order of the orbitals or charges.", "The ground state's Fermi level lies about 0.4 eV below a gap of about 0.6 eV, with 1 hole between them for every 14 atoms."]}, "run_times": {"this_property": ["Drawing of randomly displaced supercells: 1 s on 4 vCPUs (AMD EPYC).", "r²SCAN single point, 60 runs (spin-polarised): from 57 s (42 atoms, 32 k-points) to 3.2 min (70 atoms, 30 k-points) on 16 vCPUs (AMD EPYC), summing to 1.9 h.", "phono3py and FourPhonon, phonon Boltzmann transport with three-phonon scattering and randomly sampled four-phonon processes, after a fit of force constants to given forces (14 atoms, 729 three-phonon q-points): 79 s on 16 vCPUs (AMD EPYC).", "Together these used 31 vCPU-hours."]}}